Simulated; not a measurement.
{"formula": "MgSnI4", "space_group": "C2/m", "property": "spin–orbit splittings at the band edges", "method": {"name": "r²SCAN with spin–orbit coupling", "program": "dft", "known_error": "In our tests on 11 semiconductors with no atom heavier than tellurium, r²SCAN's split-off energies were typically 5% under the measured ones (in Carrier and Wei, arXiv:cond-mat/0403409), while its gaps are usually too narrow, and its spin splittings have had only one test against measurement (Sakano et al., arXiv:1205.3005)."}, "notes": ["The bands, and so the gap, were made self-consistent with spin–orbit coupling, with no atom moved.", "The crystal has an inversion, which with time reversal keeps every level twofold, so no band's spins are split.", "Coordinates of k are in the reciprocal axes of the conventional cell.", "The remaining notes are on the crystal's structure and ground state.", "The gap of a halide in r²SCAN+rVV10 is typically 25 to 35% too narrow, by our tests.", "With spin–orbit coupling a gap in r²SCAN+rVV10 is usually too narrow, so it needn't be nearer the real one than the gap without."], "values": {"r²SCAN_gap_without_the_coupling_eV": 2.32, "r²SCAN_gap_with_the_coupling_eV": 2.17, "valence_top_at": "zone-boundary point k = (0, 0, 0.5)", "conduction_bottom_at": "zone-boundary point k = (1, 0, 0)", "valence_spin_splitting_meV": 0, "valence_spin_splitting_coefficient_α_eV_Å": 0, "conduction_spin_splitting_meV": 0, "conduction_spin_splitting_coefficient_α_eV_Å": 0}, "structure": {"cell": {"a": 15.682, "b": 4.291, "c": 7.641, "beta": 117.99}, "sites": [["Mg", "2a", 0, 0, 0], ["Sn", "2d", 0, 0.5, 0.5], ["I", "4i", 0.128, 0, 0.8176], ["I", "4i", 0.3773, 0, 0.7312]], "relaxed_in": "r²SCAN+rVV10", "starting_structure": "a calculated one, made by putting other elements into a structure from the Materials Project or the Crystallography Open Database and relaxing it with the learned potential PET-OMat"}, "ground_state": {"method": "r²SCAN+rVV10", "program": "dft", "energy_above_hull_meV_per_atom": 16, "magnetic_order": "none"}, "notes_on_the_results": {"notes": ["Without the coupling, the conduction edge at the zone-boundary point k = (1, 0, 0) has three levels within 844 meV. With it, the second pair of levels there lies 672 meV higher than the first, and the third 1.00 eV higher. The closest fit to one threefold level has a split-off energy of 451 meV. That doesn't count as a value, since levels so far apart may be unrelated, and fit by chance.", "Without the coupling, the valence edge isn't a threefold level that lies clear of the other bands, so it gets no split-off energy."]}, "run_times": {"this_property": ["r²SCAN single point, 2 runs (6 atoms): 6 s (48 k-points) and 12 s (200 k-points) on 4 vCPUs (AMD EPYC).", "r²SCAN single point with band energies, 2 runs (6 atoms, 48 k-points): 14 s (bands at 92 k-points) and 21 s (bands at 22 k-points) on 4 vCPUs.", "r²SCAN+SOC single point with band energies (6 atoms, 48 k-points, with a search for the band edges over many further k-points): 10 s on 16 vCPUs (Intel Xeon).", "Together these used 6.2 vCPU-minutes."]}}